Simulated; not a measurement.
{"formula": "Pd12Au3Ge", "space_group": "P4/mmm", "property": "Mössbauer parameters", "of": {"nucleus": "197Au"}, "method": {"name": "r²SCAN", "program": "dft", "known_error": "Those of linear gold(I) were 11 to 38% too small, and those of square-planar gold(III) up to 1.9 mm/s off, most of all where the measured one is near zero. These runs use the DFT code's usual PAW data, as the ground state did."}, "notes": ["The hyperfine field rests on the calculated magnetic order, leaves out its orbital and dipolar parts, which can be as large, and isn't given as a value. It has hardly been tested at this nucleus, and may be several times off.", "Spin–orbit coupling is left out, which can move the gradients at and beside Au. In our tests it moved some heavy elements' by next to nothing, and Bi's in Bi₂Se₃ by over half.", "The gradients are those of the magnetic state, whose order, uneven filling of the orbitals or slight distortion can give a site a gradient or an asymmetry that the structure's symmetry forbids."], "caution": "Some of these results are doubtful; see the notes after them.", "values": {"sites": {"Au1": {"isomer_shift_mm_per_s": null, "quadrupole_splitting_mm_per_s": -0.09, "Vzz_1e21_V_per_m2": -0.8, "asymmetry": 0, "Vzz_axis": "along c", "contact_hyperfine_field_T": null}, "Au2": {"isomer_shift_mm_per_s": null, "quadrupole_splitting_mm_per_s": 0.17, "Vzz_1e21_V_per_m2": 1.58, "asymmetry": 0, "Vzz_axis": "along c", "contact_hyperfine_field_T": null}}}, "structure": {"cell": {"a": 3.992, "c": 15.402}, "sites": [["Pd", "1a", 0, 0, 0], ["Pd", "1b", 0, 0, 0.5], ["Pd", "2g", 0, 0, 0.2543], ["Pd", "4i", 0, 0.5, 0.1272], ["Pd", "4i", 0, 0.5, 0.3832], ["Au", "1c", 0.5, 0.5, 0], ["Au", "2h", 0.5, 0.5, 0.2545], ["Ge", "1d", 0.5, 0.5, 0.5]], "relaxed_in": "r²SCAN", "starting_structure": "a calculated one from the Alexandria database"}, "ground_state": {"method": "r²SCAN", "program": "dft", "energy_above_hull_meV_per_atom": 27, "magnetic_order": "ferromagnetic", "kind_of_order_is_decided_in_this_method": false}, "notes_on_the_results": {"notes": ["The parameters are for atoms at rest. Velocities are for the γ ray of 77.3 keV. The splitting has the sign of eQVzz, for the ground level's tabulated quadrupole moment Q of +547 mb (Stone, IAEA, INDC(NDS)-0833, 2021). A site's number counts its element's sites in the structure's order.", "At Au1 the isomer shift comes out as +0.94 mm/s.", "At Au1, a coarser mesh of k-points changes the quadrupole splitting by 0.01 mm/s.", "At Au1 the calculation gives a contact hyperfine field of −3.2 T, counted as positive along the crystal's net spin moment.", "At Au2 the isomer shift comes out as +1.09 mm/s.", "At Au2, a coarser mesh of k-points changes the quadrupole splitting by 0.03 mm/s.", "At Au2 the calculation gives a contact hyperfine field of +0.5 T, counted as positive along the crystal's net spin moment.", "By Löwdin's projections in the DFT code, Au1's d orbitals hold 9.71 electrons, and dxy + dx²−y² − (dxz + dyz)/2 − dz² is 0.00, with z along the axis of Vzz; Au2's d orbitals hold 9.70 electrons, and dxy + dx²−y² − (dxz + dyz)/2 − dz² is 0.00, with z along the axis of Vzz. These counts move charge from anions to cations, so they compare only between sites with like neighbours, and to about 0.03 electron. A positive imbalance makes Vzz more positive, but uneven p orbitals, which aren't counted, often outweigh it.", "The isomer shift is against a source in Pt, from the density at the nucleus by a straight line that is fitted to the measured shifts of 12 sites. It misses those by nearly a fifth of their range, so the shift isn't given as a value.", "The remaining notes are on the crystal's structure and ground state.", "The magnetic order is undecided, since a rougher run with opposed spins, which are slight within the atomic spheres, ended near or below parallel spins and wasn't followed up. DFT often gives a metal weak moments that the real one lacks, so this one's may not be real."]}, "run_times": {"this_property": ["r²SCAN single point with electric field gradients (16 atoms, 726 k-points, spin-polarised): 76 s on 16 vCPUs (Intel Xeon).", "r²SCAN single point with electric field gradients on a coarser k-mesh as a check (16 atoms, 392 k-points, spin-polarised): 3.6 min on 4 vCPUs (Intel Xeon).", "r²SCAN single point (16 atoms, 864 k-points, spin-polarised): 2.0 min on 16 vCPUs (AMD EPYC).", "Together these used 67 vCPU-minutes."]}}